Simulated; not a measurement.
{"series": "Core levels of the products of the adsorption of fluorinating gases on TiN(111), with a full layer of NH in the places of the next N", "what_changes": "the gas", "about": "These values are gathered from the members' own records, and the series may have further members that aren't given here. A pair of members is compared in the methods that have both. The methods disagree on it if two put it in opposite orders, each by more than any stated margin, and it's otherwise too close to tell if one is within that margin. Signs are counted likewise. A percentage is null where the mean size is within the margin. Agreement between methods doesn't show that they're right.", "quantities": [{"quantity": "F 1s binding energy from the Fermi level, in eV", "methods_and_checks": ["Plane-wave PAW DFT in VASP 6.6.1, as the difference of total energies with and without a core hole, corrected on a surface for the hole's periodic images. Each functional takes the same structure, which r²SCAN+rVV10 in our DFT code relaxed, mostly from a learned potential's proposal. Each element's binding energies are tied to one measured line, so the functionals' agreement on their size shows little, and it's their changes between members that test them. The runs have a frozen core, and on our test molecules r²SCAN's 2p shifts of Al, Si, P and S were on average 6 to 7% larger than all-electron PySCF's, by up to 0.6 eV, and some metals' were off by as large a share or more. A small shift whose initial- and final-state parts nearly cancel can be off by a larger one. A member with unlike atoms of an element gives the sort that its note names. Unless the quantity names an element, that atom can be of another element from one member to the next, as the one that binds comes first. Outside metals each face has its own zero, its vacuum level, so a change of binding energy between faces includes that of their potentials, and spectra wouldn't show it as it stands. Members can differ in their site and coverage, and their own records have the known errors."], "members": [{"member": "F2", "note": "1s of F, bonded to Ti of the surface; its sort is unchecked against measurements", "r²SCAN": 683.89, "RPBE": 683.76, "PBEsol": 683.85}, {"member": "NF3", "note": "1s of F, bonded to Ti of the surface; its sort is unchecked against measurements", "r²SCAN": 685.06, "RPBE": 684.91, "PBEsol": 684.95}, {"member": "SF6", "note": "1s of F, bonded to Ti of the surface; its sort is unchecked against measurements", "r²SCAN": 684.06, "RPBE": 683.86, "PBEsol": 684.02}, {"member": "ClF3", "note": "1s of F, bonded to Ti of the surface; its sort is unchecked against measurements", "r²SCAN": 684.18, "RPBE": 684.05, "PBEsol": 684.12}, {"member": "XeF2", "note": "1s of F, bonded to Ti of the surface; its sort is unchecked against measurements", "r²SCAN": 683.93, "RPBE": 683.8, "PBEsol": 683.89}], "agreement": {"margin": 0.1, "all methods": {"on_each_member's_sign": {"agree": 5, "disagree": 0}, "on_each_pair's_order": {"agree": 6, "disagree": 0, "too_close_to_tell": 4}}, "RPBE against r²SCAN": {"on_each_member's_sign": {"agree": 5, "disagree": 0}, "on_each_pair's_order": {"agree": 7, "disagree": 0, "too_close_to_tell": 3}, "mean_difference": -0.148, "mean_absolute_difference_as_percent_of_the_mean_size": 0.0, "mean_absolute_difference_in_changes_between_members_as_percent_of_their_mean_size": 6.2}, "PBEsol against r²SCAN": {"on_each_member's_sign": {"agree": 5, "disagree": 0}, "on_each_pair's_order": {"agree": 8, "disagree": 0, "too_close_to_tell": 2}, "mean_difference": -0.058, "mean_absolute_difference_as_percent_of_the_mean_size": 0.0, "mean_absolute_difference_in_changes_between_members_as_percent_of_their_mean_size": 6.2}}}, {"quantity": "shift of the named atom's line from the free molecule's, in eV", "methods_and_checks": ["Plane-wave PAW DFT in VASP 6.6.1, as the difference of total energies with and without a core hole, corrected on a surface for the hole's periodic images. Each functional takes the same structure, which r²SCAN+rVV10 in our DFT code relaxed, mostly from a learned potential's proposal. Each element's binding energies are tied to one measured line, so the functionals' agreement on their size shows little, and it's their changes between members that test them. The runs have a frozen core, and on our test molecules r²SCAN's 2p shifts of Al, Si, P and S were on average 6 to 7% larger than all-electron PySCF's, by up to 0.6 eV, and some metals' were off by as large a share or more. A small shift whose initial- and final-state parts nearly cancel can be off by a larger one. A member with unlike atoms of an element gives the sort that its note names. Unless the quantity names an element, that atom can be of another element from one member to the next, as the one that binds comes first. Outside metals each face has its own zero, its vacuum level, so a change of binding energy between faces includes that of their potentials, and spectra wouldn't show it as it stands. Members can differ in their site and coverage, and their own records have the known errors."], "members": [{"member": "F2", "note": "1s of F, bonded to Ti of the surface; counted from free F2's F bonded to F; its sort is unchecked against measurements", "r²SCAN": -10.42, "RPBE": -10.53, "PBEsol": -10.45}, {"member": "NF3", "note": "1s of F, bonded to Ti of the surface; counted from free NF3's F bonded to N; its sort is unchecked against measurements", "r²SCAN": -7.3, "RPBE": -7.29, "PBEsol": -7.28}, {"member": "SF6", "note": "1s of F, bonded to Ti of the surface; counted from free SF6's F bonded to S; its sort is unchecked against measurements", "r²SCAN": -8.39, "RPBE": -8.34, "PBEsol": -8.24}, {"member": "ClF3", "note": "1s of F, bonded to Ti of the surface; counted from free ClF3's F bonded to Cl (the mean of 3 such atoms, at 693.16 eV in r²SCAN, which lie from 692.35 to 694.77); its sort is unchecked against measurements", "r²SCAN": -6.55, "RPBE": -6.55, "PBEsol": -6.51}, {"member": "XeF2", "note": "1s of F, bonded to Ti of the surface; counted from free XeF2's F bonded to Xe; its sort is unchecked against measurements", "r²SCAN": -4.98, "RPBE": -5.09, "PBEsol": -5.03}], "agreement": {"margin": 0.1, "all methods": {"on_each_member's_sign": {"agree": 5, "disagree": 0}, "on_each_pair's_order": {"agree": 10, "disagree": 0}}, "RPBE against r²SCAN": {"on_each_member's_sign": {"agree": 5, "disagree": 0}, "on_each_pair's_order": {"agree": 10, "disagree": 0}, "mean_difference": -0.032, "mean_absolute_difference_as_percent_of_the_mean_size": 0.7, "mean_absolute_difference_in_changes_between_members_as_percent_of_their_mean_size": 3.5}, "PBEsol against r²SCAN": {"on_each_member's_sign": {"agree": 5, "disagree": 0}, "on_each_pair's_order": {"agree": 10, "disagree": 0}, "mean_difference": 0.026, "mean_absolute_difference_as_percent_of_the_mean_size": 0.8, "mean_absolute_difference_in_changes_between_members_as_percent_of_their_mean_size": 3.7}}}, {"quantity": "shift from the substrate's own line, of a surface atom that the species has changed, in eV", "methods_and_checks": ["Plane-wave PAW DFT in VASP 6.6.1, as the difference of total energies with and without a core hole, corrected on a surface for the hole's periodic images. Each functional takes the same structure, which r²SCAN+rVV10 in our DFT code relaxed, mostly from a learned potential's proposal. Each element's binding energies are tied to one measured line, so the functionals' agreement on their size shows little, and it's their changes between members that test them. The runs have a frozen core, and on our test molecules r²SCAN's 2p shifts of Al, Si, P and S were on average 6 to 7% larger than all-electron PySCF's, by up to 0.6 eV, and some metals' were off by as large a share or more. A small shift whose initial- and final-state parts nearly cancel can be off by a larger one. A member with unlike atoms of an element gives the sort that its note names. Unless the quantity names an element, that atom can be of another element from one member to the next, as the one that binds comes first. Outside metals each face has its own zero, its vacuum level, so a change of binding energy between faces includes that of their potentials, and spectra wouldn't show it as it stands. Members can differ in their site and coverage, and their own records have the known errors."], "members": [{"member": "F2", "note": "2p3/2 of surface Ti bonded to 3 N, and to 2 F of the species; its sort is unchecked against measurements", "r²SCAN": 1.56, "RPBE": 1.37, "PBEsol": 1.3}, {"member": "NF3", "note": "2p3/2 of surface Ti bonded to 3 N, and to F of the species; its sort is unchecked against measurements", "r²SCAN": 1.01, "RPBE": 0.85, "PBEsol": 0.79}, {"member": "SF6", "note": "2p3/2 of surface Ti bonded to 3 N, and to 2 F of the species; its sort is unchecked against measurements", "r²SCAN": 1.48, "RPBE": 1.29, "PBEsol": 1.22}, {"member": "ClF3", "note": "2p3/2 of surface Ti bonded to 3 N, and to 2 F of the species; its sort is unchecked against measurements", "r²SCAN": 1.45, "RPBE": 1.25, "PBEsol": 1.19}, {"member": "XeF2", "note": "2p3/2 of surface Ti bonded to 3 N, and to 2 F of the species; its sort is unchecked against measurements", "r²SCAN": 1.55, "RPBE": 1.36, "PBEsol": 1.3}], "agreement": {"margin": 0.1, "all methods": {"on_each_member's_sign": {"agree": 5, "disagree": 0}, "on_each_pair's_order": {"agree": 5, "disagree": 0, "too_close_to_tell": 5}}, "RPBE against r²SCAN": {"on_each_member's_sign": {"agree": 5, "disagree": 0}, "on_each_pair's_order": {"agree": 5, "disagree": 0, "too_close_to_tell": 5}, "mean_difference": -0.186, "mean_absolute_difference_as_percent_of_the_mean_size": 13.2, "mean_absolute_difference_in_changes_between_members_as_percent_of_their_mean_size": 6.7}, "PBEsol against r²SCAN": {"on_each_member's_sign": {"agree": 5, "disagree": 0}, "on_each_pair's_order": {"agree": 5, "disagree": 0, "too_close_to_tell": 5}, "mean_difference": -0.25, "mean_absolute_difference_as_percent_of_the_mean_size": 17.7, "mean_absolute_difference_in_changes_between_members_as_percent_of_their_mean_size": 7.5}}}]}